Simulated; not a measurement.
{"material": "amorphous SiO₂/largely crystalline HfO₂ with an oxide layer of 50% Mg and 50% Zr", "family": "dipole layers between amorphous silica and largely crystalline hafnia", "design": {"dopant": "Zr", "codopant": "Mg", "share": 50}, "added_cations_1e14_per_cm2": {"Mg": 3.63, "Zr": 3.63}, "method": "Learned potentials made this structure. NEP89 quenched the two films, and PET-MAD relaxed them, and then, with every mass set to 25 u, melted the middle of the stack at 5000 K, held it at 3200 K for 4.5 ps, cooled it to 1400 K in 9 ps and then to 100 K, and relaxed it. r²SCAN at 500 eV (PAW, Γ point, dipole correction) then relaxed it for up to 12 steps, towards 0.12 eV/Å. Atoms tagged 0 stayed where the potentials put them, and those tagged 2 moved as one body. The undoped stacks' and crystalline oxides' values were calculated beforehand in the DFT code, with the same PAW files. A threshold shift is the vacuum step of a blank, which is the same stack with a layer of HfO₂, less this stack's.", "check_against_measurements": "This method missed its check: for six elements, differences between mean shifts were 0.32 V off, where 0.25 was allowed and predicting no change gives 0.44. That supports a large change's direction, and not its size. The other quantities are unchecked. No measured shift was compared for Zr.", "limits": "There is no silicon channel, gate metal or fixed charge, and the layer was put at the interface by hand. The potentials have no explicit long-range electrostatics. PET-MAD's energies favour large dipoles more than r²SCAN's do, so it probably exaggerates differences between layers. The slab's free faces can set its gap. The melt's height is fixed by an assumed volume for each oxide, which the added thickness mostly repeats.", "note": "This is one small glass. Its step scatters from glass to glass by 0.6 to 1.2 V, depending on the layer, so only the mean of many is a prediction. A state's shares are as the DFT code divides it among the atoms, and another division would give other shares.", "zero_of_the_shifts": "The blank only adds HfO₂ to HfO₂, which should shift nothing, yet its vacuum step lies 0.26 ± 0.05 V from that of the stack with no layer, for an unknown cause. So the zero of these shifts is unsure by about that much, and those from the blank were mostly more negative than the measured ones. This layer's mean shift is negative from the blank and positive from the stack with no layer, so the calculation doesn't show which way it moves a threshold.", "threshold_shift_of_all_cells_V": {"mean": -0.186, "standard_error": 0.068, "cells": 127, "mean_from_the_stack_with_no_layer": 0.075}, "r2SCAN": {"vacuum_step_hafnia_less_silica_eV": -1.739, "slab_gap_eV": 3.954, "highest_filled_state_shares": {"O": 0.94, "Si": 0.02, "Hf": 0.02, "Zr": 0.0, "Mg": 0.02}, "lowest_empty_state_shares": {"O": 0.39, "Si": 0.0, "Hf": 0.6, "Zr": 0.0, "Mg": 0.0}, "threshold_shift_V": 0.444, "largest_force_left_eV_per_angstrom": 0.117, "dopants": {"Mg": {"effective_coordination_number": 3.86, "oxygen_bond_angstrom": 2.003, "share_of_its_oxygens_on_Si": 0.75, "share_of_its_oxygens_on_Hf": 0.31}, "Zr": {"effective_coordination_number": 5.15, "oxygen_bond_angstrom": 2.073, "share_of_its_oxygens_on_Si": 0.41, "share_of_its_oxygens_on_Hf": 0.59}}, "Si_O_Si_bridges": 39, "oxygens_on_one_Si": 18, "O_O_bonds": 0}, "structure_from_the_learned_potentials": {"cell_angstrom": [10.5, 10.5, 28.0], "elements": "O O Si O O O O Si O O O Si O O O Si O Si Si O O O O O O O Si O Si Si O O O Si O O Si O Si O Si O O O O Si O O Si O Si O O O O Si O O Si O O Si Si O O Si Si O Si Si O O O O Hf O O O O O O O O O Hf Hf O Hf Hf O O Hf O Hf O O O Hf O Hf Hf O O O O O O Hf Hf O O O Hf Hf O O Hf O Hf O O Hf O O O Hf O O O O Hf Hf O Hf O O O Hf O O O O Hf Hf O O Zr O Mg O O Zr Mg O O O O Mg Zr O O Zr O Mg", "tags": "10001001100001100100101100100110101011111001100111110011100001001111001122121112221222121112211211212121222122111212121122221221111222112111212111111111111111111111", "positions_angstrom": [[5.216, 0.929, 9.405], [10.329, 9.98, 5.271], [3.38, 1.358, 5.974], [6.757, 5.049, 8.167], [0.899, 9.521, 9.679], [6.169, 8.656, 5.47], [4.841, 9.188, 7.653], [1.084, 2.056, 14.686], [7.824, 4.914, 13.149], [3.032, 5.545, 5.045], [8.821, 7.913, 5.346], [7.364, 7.682, 6.014], [7.902, 3.769, 6.198], [6.249, 9.137, 9.698], [1.36, 0.465, 14.731], [0.332, 0.782, 6.089], [10.494, 8.426, 7.379], [4.032, 2.124, 9.049], [10.331, 9.633, 8.468], [9.469, 2.91, 8.195], [0.516, 5.431, 11.588], [4.723, 3.605, 8.795], [6.097, 8.751, 14.862], [3.018, 2.07, 10.24], [10.488, 4.592, 6.49], [1.016, 7.548, 5.08], [0.169, 4.485, 10.363], [3.54, 8.05, 5.708], [9.413, 3.357, 6.634], [4.593, 5.613, 11.916], [8.369, 1.535, 10.276], [0.295, 0.471, 7.692], [9.059, 4.343, 10.197], [10.304, 8.426, 5.749], [5.008, 7.003, 12.685], [1.853, 0.997, 5.653], [2.091, 9.124, 10.697], [5.157, 5.762, 10.361], [5.274, 0.833, 16.06], [5.31, 4.377, 12.682], [9.226, 2.73, 9.781], [9.912, 2.078, 5.767], [6.963, 6.157, 5.71], [6.665, 3.742, 10.666], [0.97, 4.893, 9.023], [3.625, 4.202, 5.812], [1.872, 6.428, 7.211], [1.846, 9.906, 12.107], [7.677, 8.365, 9.141], [7.816, 7.392, 10.374], [5.872, 4.555, 9.472], [2.031, 7.53, 10.95], [3.558, 1.579, 7.581], [3.666, 2.724, 5.122], [5.186, 0.607, 14.465], [4.876, 9.824, 9.139], [3.566, 9.42, 10.002], [4.324, 0.111, 5.507], [2.386, 6.914, 5.727], [5.187, 4.408, 6.179], [7.48, 7.823, 7.613], [1.734, 6.38, 12.052], [4.714, 9.126, 6.051], [2.556, 3.998, 7.035], [4.638, 7.408, 17.05], [6.315, 10.009, 13.873], [6.845, 3.903, 12.335], [7.184, 2.368, 12.809], [6.7, 4.818, 6.556], [1.29, 4.928, 7.447], [3.014, 5.382, 12.001], [8.819, 9.533, 9.022], [6.462, 5.766, 22.89], [1.212, 8.52, 21.13], [2.892, 3.337, 17.497], [1.203, 5.792, 20.938], [1.332, 7.29, 17.064], [1.356, 4.759, 17.278], [6.35, 6.383, 15.549], [4.716, 8.522, 21.118], [4.714, 0.546, 20.933], [6.462, 0.516, 22.886], [8.213, 9.586, 17.31], [2.959, 5.767, 22.884], [9.964, 9.64, 21.427], [8.21, 1.802, 22.523], [3.088, 1.863, 18.924], [8.21, 7.051, 22.52], [1.317, 0.647, 18.854], [4.739, 4.456, 17.452], [9.989, 4.672, 19.168], [4.712, 1.804, 22.517], [4.71, 3.27, 21.127], [4.739, 0.675, 18.88], [8.486, 7.131, 16.736], [9.961, 8.204, 22.955], [7.135, 3.553, 15.455], [8.047, 0.548, 18.758], [6.459, 8.207, 22.942], [4.752, 5.967, 18.773], [4.711, 7.056, 22.511], [8.595, 2.293, 17.888], [6.459, 2.957, 22.951], [6.845, 1.208, 16.357], [1.207, 3.267, 21.127], [9.959, 5.762, 22.89], [8.218, 8.516, 21.13], [10.055, 8.586, 17.157], [9.957, 4.386, 21.42], [9.958, 2.955, 22.948], [7.83, 0.052, 14.112], [9.99, 7.273, 18.863], [8.314, 6.055, 18.816], [2.958, 4.388, 21.42], [9.994, 5.003, 15.524], [2.965, 8.206, 22.941], [2.939, 8.551, 17.435], [9.965, 0.514, 22.899], [10.029, 3.636, 17.204], [3.051, 9.821, 19.207], [2.959, 2.956, 22.947], [2.964, 9.639, 21.416], [8.217, 0.541, 20.942], [4.713, 5.791, 20.934], [3.05, 8.562, 15.252], [1.21, 1.803, 22.519], [2.966, 0.515, 22.884], [2.932, 4.642, 19.283], [6.396, 9.891, 19.306], [6.561, 7.118, 18.657], [6.546, 3.325, 17.561], [6.462, 4.388, 21.421], [8.208, 3.263, 21.127], [1.208, 7.053, 22.519], [8.127, 4.714, 17.314], [1.431, 7.041, 13.488], [8.209, 5.791, 20.938], [1.263, 6.053, 18.819], [6.32, 1.907, 18.974], [9.939, 10.237, 19.222], [1.207, 0.544, 20.938], [4.588, 2.069, 16.847], [6.468, 9.639, 21.416], [1.459, 9.122, 14.146], [6.514, 4.637, 19.288], [2.074, 2.808, 15.722], [4.47, 6.982, 14.857], [6.167, 9.839, 12.28], [1.664, 1.786, 11.545], [10.38, 8.609, 15.199], [3.017, 7.164, 18.967], [8.053, 5.376, 15.161], [6.304, 8.011, 11.462], [3.235, 5.642, 15.155], [1.264, 9.839, 17.341], [1.106, 2.55, 13.188], [9.977, 2.264, 15.34], [6.811, 0.991, 11.19], [8.06, 1.892, 14.726], [4.797, 10.078, 17.037], [0.835, 2.336, 18.021], [6.705, 8.136, 16.836], [0.297, 2.802, 10.469], [1.307, 5.877, 15.432]]}, "structure_after_r2SCAN": {"cell_angstrom": [10.5, 10.5, 28.0], "elements": "O O Si O O O O Si O O O Si O O O Si O Si Si O O O O O O O Si O Si Si O O O Si O O Si O Si O Si O O O O Si O O Si O Si O O O O Si O O Si O O Si Si O O Si Si O Si Si O O O O Hf O O O O O O O O O Hf Hf O Hf Hf O O Hf O Hf O O O Hf O Hf Hf O O O O O O Hf Hf O O O Hf Hf O O Hf O Hf O O Hf O O O Hf O O O O Hf Hf O Hf O O O Hf O O O O Hf Hf O O Zr O Mg O O Zr Mg O O O O Mg Zr O O Zr O Mg", "tags": "10001001100001100100101100100110101011111001100111110011100001001111001122121112221222121112211211212121222122111212121122221221111222112111212111111111111111111111", "positions_angstrom": [[5.342, 0.946, 9.316], [10.329, 9.98, 5.271], [3.38, 1.358, 5.974], [6.757, 5.049, 8.167], [0.921, 9.511, 9.644], [6.169, 8.656, 5.47], [4.841, 9.188, 7.653], [1.415, 2.275, 14.447], [8.04, 5.144, 12.878], [3.032, 5.545, 5.045], [8.821, 7.913, 5.346], [7.364, 7.682, 6.014], [7.902, 3.769, 6.198], [6.289, 9.092, 9.652], [1.866, 0.723, 14.452], [0.332, 0.782, 6.089], [10.494, 8.426, 7.379], [4.101, 2.104, 9.019], [10.331, 9.633, 8.468], [9.469, 2.91, 8.195], [0.667, 5.462, 11.581], [4.723, 3.605, 8.795], [6.371, 9.009, 14.628], [3.16, 2.001, 10.252], [10.488, 4.592, 6.49], [1.016, 7.548, 5.08], [0.277, 4.469, 10.398], [3.54, 8.05, 5.708], [9.413, 3.357, 6.634], [4.743, 5.709, 11.859], [8.554, 1.477, 10.271], [0.295, 0.471, 7.692], [9.162, 4.28, 10.313], [10.304, 8.426, 5.749], [5.176, 7.141, 12.536], [1.853, 0.997, 5.653], [2.169, 9.156, 10.586], [5.22, 5.775, 10.289], [5.573, 1.147, 15.746], [5.53, 4.528, 12.638], [9.365, 2.703, 9.781], [9.912, 2.078, 5.767], [6.963, 6.157, 5.71], [6.706, 3.696, 10.578], [0.979, 4.926, 9.021], [3.625, 4.202, 5.812], [1.872, 6.428, 7.211], [1.94, 10.014, 11.954], [7.723, 8.363, 9.116], [7.935, 7.416, 10.358], [5.88, 4.544, 9.434], [2.153, 7.57, 10.856], [3.558, 1.579, 7.581], [3.666, 2.724, 5.122], [5.496, 0.896, 14.162], [4.96, 9.84, 9.108], [3.63, 9.493, 9.945], [4.324, 0.111, 5.507], [2.386, 6.914, 5.727], [5.187, 4.408, 6.179], [7.48, 7.823, 7.613], [1.878, 6.449, 11.989], [4.714, 9.126, 6.051], [2.556, 3.998, 7.035], [5.036, 7.729, 16.8], [6.601, 10.257, 13.638], [7.047, 4.051, 12.207], [7.448, 2.552, 12.694], [6.7, 4.818, 6.556], [1.29, 4.928, 7.447], [3.172, 5.475, 11.997], [8.82, 9.565, 8.992], [6.846, 6.074, 22.543], [1.596, 8.828, 20.782], [3.279, 3.686, 17.144], [1.587, 6.1, 20.591], [1.665, 7.606, 16.76], [1.698, 5.066, 16.965], [6.754, 6.658, 15.292], [5.099, 8.83, 20.771], [5.098, 0.854, 20.586], [6.846, 0.824, 22.538], [8.572, 9.881, 16.99], [3.343, 6.075, 22.537], [10.348, 9.948, 21.08], [8.594, 2.11, 22.176], [3.469, 2.182, 18.539], [8.594, 7.359, 22.173], [1.705, 0.965, 18.517], [5.135, 4.798, 17.136], [10.355, 4.967, 18.84], [5.096, 2.112, 22.169], [5.094, 3.578, 20.78], [5.103, 0.993, 18.555], [8.904, 7.414, 16.486], [10.345, 8.512, 22.608], [7.538, 3.766, 15.177], [8.397, 0.845, 18.416], [6.843, 8.515, 22.595], [5.132, 6.294, 18.454], [5.095, 7.364, 22.164], [8.93, 2.577, 17.55], [6.843, 3.265, 22.604], [7.161, 1.402, 16.083], [1.591, 3.575, 20.78], [10.342, 6.07, 22.543], [8.601, 8.824, 20.782], [10.422, 8.922, 16.934], [10.341, 4.694, 21.073], [10.342, 3.263, 22.6], [8.135, 0.242, 13.844], [10.374, 7.582, 18.616], [8.712, 6.347, 18.481], [3.342, 4.696, 21.073], [10.346, 5.186, 15.175], [3.349, 8.514, 22.594], [3.31, 8.862, 17.134], [10.349, 0.822, 22.552], [10.392, 3.896, 16.876], [3.428, 10.14, 18.901], [3.343, 3.264, 22.6], [3.348, 9.947, 21.069], [8.601, 0.849, 20.595], [5.096, 6.099, 20.587], [3.397, 8.768, 14.982], [1.594, 2.111, 22.172], [3.35, 0.823, 22.537], [3.315, 4.952, 18.939], [6.752, 10.185, 18.941], [6.96, 7.417, 18.363], [6.913, 3.633, 17.252], [6.845, 4.696, 21.074], [8.592, 3.571, 20.78], [1.592, 7.361, 22.172], [8.504, 5.0, 16.985], [1.615, 7.204, 13.389], [8.593, 6.099, 20.591], [1.626, 6.363, 18.492], [6.682, 2.215, 18.663], [10.316, 10.517, 18.846], [1.591, 0.852, 20.591], [4.981, 2.455, 16.477], [6.852, 9.947, 21.069], [1.756, 9.347, 13.966], [6.904, 4.94, 18.955], [2.398, 3.106, 15.424], [4.819, 7.201, 14.68], [6.365, 10.043, 12.072], [1.763, 1.699, 11.465], [10.63, 9.034, 14.965], [3.376, 7.474, 18.657], [8.412, 5.608, 14.848], [6.507, 8.152, 11.449], [3.592, 5.855, 14.998], [1.665, 10.155, 17.018], [1.274, 2.755, 12.956], [10.35, 2.397, 15.16], [6.863, 1.238, 11.026], [8.43, 2.056, 14.507], [5.014, 10.431, 16.715], [1.193, 2.65, 17.739], [7.119, 8.411, 16.556], [0.457, 2.785, 10.375], [1.649, 6.105, 15.177]]}, "run_times": ["melt and quench of 2 cells with the learned potential PET-MAD, 64 runs (164 atoms): 2,145 to 4,724 s each on 4 vCPUs (AMD EPYC, Intel Xeon).", "r²SCAN relaxation, 127 runs (164 atoms): 98 to 1,416 s each on 16 vCPUs (AMD EPYC, Intel Xeon).", "HSE06 single point, 4 runs (164 atoms): 370 to 740 s each on 16 vCPUs (AMD EPYC, Intel Xeon)."]}